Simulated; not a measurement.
{"molecule": "SnMe3Et", "what": "How ethyltrimethyltin ionises, takes up an electron and breaks into ions, in the gas", "formula": "C5H14Sn", "ligands": {"Me": "methyl", "Et": "ethyl"}, "about": "Each species is calculated as one molecule in vacuum, in its lowest form found. Molecules are chosen to fill series, and some have never been made.", "series": ["The ions of MMe3Et, in the gas", "The ions of SnEtX3, in the gas", "The ions of SnMe3X, in the gas", "The ions of SnMeₙEt, in the gas", "The ions of SnMe₄₋ₙEtₙ, in the gas", "Ions by the loss of Me from MMe3Et, in the gas", "Ions by the loss of X from SnEtX3, in the gas", "Ions by the loss of Me from SnMe3X, in the gas", "Ions by the loss of Me from SnMeₙEt, in the gas", "Ions by the loss of Et from MMe3Et, in the gas", "Ions by the loss of Et from SnEtX3, in the gas", "Ions by the loss of X from SnMe3X, in the gas", "Ions by the loss of Et from SnMeₙEt, in the gas"], "method": {"program": "PySCF 2.15.1, with density fitting. Our own code converges most of its orbitals, by direct minimisation, moves the atoms, and does some of its sums in a faster order.", "structures": "Relaxed in ωB97X-D3(BJ) and def2-TZVP (def2-SVP on C and H past 12 atoms), with core potentials beyond Kr, and with diffuse s and p functions for an anion. Differences of its forces gave the harmonic vibrations. Hirshfeld's charges and spins rest on spherical, spin-restricted Hartree–Fock atoms in their ground configurations, with fractional fillings.", "search": "A neutral's shapes, conformers and spins were searched with the learned potential OrbMol-v2, and then with DFT. Each ion was relaxed in its likely spins, first in def2-SVP, from the neutral's structure, from forms that the potential proposed and, with up to 8 atoms, from stretched and bent ones. It's the lowest form that any start reached, even if its bonds changed. Other isomers weren't searched for, and may lie lower.", "energies": "Differences of single points on those structures, with all electrons and scalar relativity (X2C), in x2c-TZVPPall with diffuse s, p and d functions (on H, x2c-TZVPall with a diffuse s). Each electronic state is the lowest found in ωB97X-D3(BJ), and the other methods start from it. Open shells are unrestricted, and so is a singlet where that was found to lower it. The main method is ωB97M-V, whose VV10 term is added after convergence, and B2GP-PLYP is a double hybrid. Each species has the spin that is lowest in ωB97M-V, unless all three other functionals put another lower. PBE0, and r²SCAN more so, tend to spread a hole or an extra electron too widely, which makes such ions too stable. An anion counts only if it holds its electron, in ωB97M-V and at its own structure, since the energy of one that doesn't depends on the basis.", "CCSD(T)": "On BHandHLYP's determinant of the same state, in x2c-QZVPPall with diffuse s to f functions (on H, x2c-TZVPPall with diffuse s and p). The empty orbitals are cut to the natural ones with fillings over about 10⁻⁴, and MP2 adds the rest. The valence is correlated, with the outer core of groups 1 to 12 and the filled d shell of groups 13 and 14. It isn't extrapolated to a complete basis.", "shared_terms": "Every method's value includes the same spin–orbit shift, from two-component X2C with Boettger's screening, in a split-valence basis, with 30% exact and 70% non-collinear Slater exchange, whose spin part is scaled where a transition metal's spin would otherwise change. In tests that scaling itself lowered a state by up to 0.14 eV (2% of an ionisation energy), and which states had it isn't recorded. The shift can also miss much of a degenerate level's lowering, which matters most in small radicals of heavy metals. Adiabatic values and thresholds are for 0 K, with the same unscaled zero-point energies. Vertical ones have none. An affinity is positive where the anion lies below the neutral.", "neutrals_whose_search_was_refined_in_PBE0-D3(BJ)_in_dft": ["SnMe3Et", "SnMe2Et", "CH3", "SnMe3", "C2H5"]}, "checks_against_measurements": ["On 58 measured vertical ionisation energies of main-group molecules (all closed-shell, and mostly halides, hydrides and organics), ωB97M-V is off by a mean of 0.14 eV (1.3%), which passes the limit of 3% that was set beforehand, as do its trends. It had no case like this one, so this counts as unchecked.", "On 34 measured adiabatic ionisation energies of main-group molecules (mostly small hydrides, halides and alkyls, and none of Ga, In, Sn or Zn), ωB97M-V is off by a mean of 0.16 eV (1.6%), which passes the limit of 3% that was set beforehand, as do its trends. It had no case like this one, so this counts as unchecked.", "On 16 measured thresholds of dissociative ionisation (of halomethanes, three hydrides and three carbonyls), ωB97M-V is off by a mean of 0.25 eV (2.1%), which passes the limit of 3% that was set beforehand, as do its trends. It had no case like this one, so this counts as unchecked.", "Vertical affinities and the other thresholds have no check of their own."], "check_of_the_search": "120 of these molecules, of up to 25 atoms, were drawn at random and calculated again from other starts, with twice the search. Of 63 main-group ones, 59 kept their ionisation energies and adiabatic affinity within 0.05 eV (about 0.5% of an ionisation energy), and in 1 a value changed by over 0.2 eV or only one search found the ion. Of 57 with a transition metal, 54 kept their ionisation energies and adiabatic affinity within 0.05 eV (about 0.5% of an ionisation energy), and in none a value changed by over 0.2 eV or only one search found the ion.", "check_in_a_second_code": "Psi4 1.11 repeated ωB97M-V's single points for 56 small molecules drawn at random, from its own first guess and with no search for the electronic state. Of 99 adiabatic ionisation energies and affinities, 88 agree within 0.02 eV (about 0.2% of an ionisation energy, or 1% of an affinity), and 9 differ by over 0.1 eV. In 8 of those Psi4's total energies are the higher, as they would be if it stopped in a higher state. The median difference is 0.3 meV. ", "ionisation": {"vertical_ionisation_energy": {"eV": {"ωB97M-V": 9.16, "PBE0-D3(BJ)": 8.93, "r²SCAN-D4": 8.77, "B2GP-PLYP-D3(BJ)": 9.09, "CCSD(T)": 9.24}, "agreement": "They agree on its sign, and span 0.47 eV (5% of ωB97M-V's).", "of_which_eV": {"spin–orbit": -0.03}}, "adiabatic_ionisation_energy": {"eV": {"ωB97M-V": 8.13, "PBE0-D3(BJ)": 7.97, "r²SCAN-D4": 7.86, "B2GP-PLYP-D3(BJ)": 8.09, "CCSD(T)": 8.24}, "agreement": "They agree on its sign, and span 0.38 eV (5% of ωB97M-V's).", "of_which_eV": {"zero-point": -0.05, "spin–orbit": 0.0}}, "the_ion's_relaxation_from_the_neutral's_structure_in_ωB97M-V_eV": -1.01, "the_orbital_that_is_emptied_in_ωB97M-V": {"percent_on": {"C 2p": 65, "Sn 5p": 17, "H 1s": 13}, "rms_radius_Å": 2.0, "without_that_electron_it_is_a": "doublet"}}, "attachment": {"notes": ["At the neutral's structure, SnMe3Et⁻ isn't bound in these calculations, so no vertical affinity is given.", "No form of SnMe3Et⁻ was found that holds its electron and lies less than 1 eV above SnMe3Et, in ωB97X-D3(BJ) and without zero-point energy."]}, "breaking": {"a_threshold_is": "The least energy that an electron has to bring, for two parts at rest in their lowest forms. An ion can appear later than that, since no barrier or rate of breaking is calculated, and attachment happens only at the molecule's resonances, which aren't calculated either. A negative threshold means that the step gives out energy. To break a bond into neutrals or an ion pair, an electron usually has to excite the molecule first, which can take several eV more than the energy given. Only the breaks that are listed were calculated, and another, such as one within a ligand or the loss of H2 or HX, may need less.", "breaks": [{"parts": [{"species": "SnMe2Et", "name": "ethyldimethyltin", "spins": {"SnMe2Et": "doublet", "SnMe2Et⁺": "singlet", "SnMe2Et⁻": "singlet"}, "in_ωB97M-V_eV": {"adiabatic ionisation energy": 6.23, "adiabatic electron affinity": 1.58}}, {"species": "CH3", "name": "methyl radical", "spins": {"CH3": "doublet", "CH3⁺": "singlet", "CH3⁻": "singlet"}, "in_ωB97M-V_eV": {"adiabatic ionisation energy": 9.74, "adiabatic electron affinity": 0.05}}], "thresholds": [{"bond dissociation energy at 0 K": "SnMe3Et → SnMe2Et + CH3", "eV": {"ωB97M-V": 2.99, "PBE0-D3(BJ)": 2.88, "r²SCAN-D4": 2.68, "B2GP-PLYP-D3(BJ)": 2.92, "CCSD(T)": 3.0}, "agreement": "They agree on its sign, and span 0.32 eV (11% of ωB97M-V's).", "of_which_eV": {"zero-point": -0.18, "spin–orbit": 0.0}}, {"dissociative ionisation": "e⁻ + SnMe3Et → SnMe2Et⁺ + CH3 + 2 e⁻", "eV": {"ωB97M-V": 9.22, "PBE0-D3(BJ)": 9.1, "r²SCAN-D4": 9.01, "B2GP-PLYP-D3(BJ)": 9.13, "CCSD(T)": 9.29}, "agreement": "They agree on its sign, and span 0.28 eV (3% of ωB97M-V's).", "of_which_eV": {"zero-point": -0.17, "spin–orbit": 0.0}, "dissociation_energy_of_SnMe3Et⁺_into_these_in_ωB97M-V_eV": 1.09}, {"dissociative ionisation": "e⁻ + SnMe3Et → SnMe2Et + CH3⁺ + 2 e⁻", "eV": {"ωB97M-V": 12.72, "PBE0-D3(BJ)": 12.87, "r²SCAN-D4": 12.83, "B2GP-PLYP-D3(BJ)": 12.69, "CCSD(T)": 12.81}, "agreement": "They agree on its sign, and span 0.18 eV (1% of ωB97M-V's).", "of_which_eV": {"zero-point": -0.14, "spin–orbit": 0.0}, "dissociation_energy_of_SnMe3Et⁺_into_these_in_ωB97M-V_eV": 4.6}, {"dissociative attachment": "e⁻ + SnMe3Et → SnMe2Et⁻ + CH3", "eV": {"ωB97M-V": 1.41, "PBE0-D3(BJ)": 1.39, "r²SCAN-D4": 1.15, "B2GP-PLYP-D3(BJ)": 1.34, "CCSD(T)": 1.35}, "agreement": "They agree on its sign, and span 0.26 eV (18% of ωB97M-V's).", "of_which_eV": {"zero-point": -0.27, "spin–orbit": 0.0}}, {"dissociative attachment": "e⁻ + SnMe3Et → SnMe2Et + CH3⁻", "eV": {"ωB97M-V": 2.93, "PBE0-D3(BJ)": 2.96, "r²SCAN-D4": 2.81, "B2GP-PLYP-D3(BJ)": 2.96, "CCSD(T)": 2.95}, "agreement": "They agree on its sign, and span 0.15 eV (5% of ωB97M-V's).", "of_which_eV": {"zero-point": -0.22, "spin–orbit": 0.0}}, {"ion pair": "e⁻ + SnMe3Et → SnMe2Et⁺ + CH3⁻ + e⁻", "eV": {"ωB97M-V": 9.17, "PBE0-D3(BJ)": 9.17, "r²SCAN-D4": 9.14, "B2GP-PLYP-D3(BJ)": 9.18, "CCSD(T)": 9.24}, "agreement": "They agree on its sign, and span 0.10 eV (1% of ωB97M-V's).", "of_which_eV": {"zero-point": -0.2, "spin–orbit": 0.0}}]}, {"parts": [{"species": "SnMe3", "name": "trimethyltin", "spins": {"SnMe3": "doublet", "SnMe3⁺": "singlet", "SnMe3⁻": "singlet"}, "in_ωB97M-V_eV": {"adiabatic ionisation energy": 6.3, "adiabatic electron affinity": 1.56}}, {"species": "C2H5", "name": "ethyl radical", "spins": {"C2H5": "doublet", "C2H5⁺": "singlet", "C2H5⁻": "singlet"}, "in_ωB97M-V_eV": {"adiabatic ionisation energy": 7.99, "adiabatic electron affinity": -0.24}}], "thresholds": [{"bond dissociation energy at 0 K": "SnMe3Et → SnMe3 + C2H5", "eV": {"ωB97M-V": 2.79, "PBE0-D3(BJ)": 2.68, "r²SCAN-D4": 2.48, "B2GP-PLYP-D3(BJ)": 2.76, "CCSD(T)": 2.85}, "agreement": "They agree on its sign, and span 0.37 eV (13% of ωB97M-V's).", "of_which_eV": {"zero-point": -0.17, "spin–orbit": 0.0}}, {"dissociative ionisation": "e⁻ + SnMe3Et → SnMe3⁺ + C2H5 + 2 e⁻", "eV": {"ωB97M-V": 9.1, "PBE0-D3(BJ)": 8.97, "r²SCAN-D4": 8.88, "B2GP-PLYP-D3(BJ)": 9.05, "CCSD(T)": 9.21}, "agreement": "They agree on its sign, and span 0.33 eV (4% of ωB97M-V's).", "of_which_eV": {"zero-point": -0.16, "spin–orbit": 0.0}, "dissociation_energy_of_SnMe3Et⁺_into_these_in_ωB97M-V_eV": 0.97}, {"dissociative ionisation": "e⁻ + SnMe3Et → SnMe3 + C2H5⁺ + 2 e⁻", "eV": {"ωB97M-V": 10.79, "PBE0-D3(BJ)": 10.84, "r²SCAN-D4": 10.76, "B2GP-PLYP-D3(BJ)": 10.85, "CCSD(T)": 10.94}, "agreement": "They agree on its sign, and span 0.18 eV (2% of ωB97M-V's).", "of_which_eV": {"zero-point": -0.14, "spin–orbit": 0.0}, "dissociation_energy_of_SnMe3Et⁺_into_these_in_ωB97M-V_eV": 2.66}, {"dissociative attachment": "e⁻ + SnMe3Et → SnMe3⁻ + C2H5", "eV": {"ωB97M-V": 1.23, "PBE0-D3(BJ)": 1.2, "r²SCAN-D4": 0.96, "B2GP-PLYP-D3(BJ)": 1.2, "CCSD(T)": 1.22}, "agreement": "They agree on its sign, and span 0.27 eV (22% of ωB97M-V's).", "of_which_eV": {"zero-point": -0.25, "spin–orbit": 0.0}}, {"dissociative attachment": "e⁻ + SnMe3Et → SnMe3 + C2H5⁻", "eV": {"ωB97M-V": 3.04, "PBE0-D3(BJ)": 3.06, "r²SCAN-D4": 2.92, "B2GP-PLYP-D3(BJ)": 3.1, "CCSD(T)": 3.08}, "agreement": "They agree on its sign, and span 0.18 eV (6% of ωB97M-V's).", "of_which_eV": {"zero-point": -0.21, "spin–orbit": 0.0}}, {"ion pair": "e⁻ + SnMe3Et → SnMe3⁻ + C2H5⁺ + e⁻", "eV": {"ωB97M-V": 9.23, "PBE0-D3(BJ)": 9.37, "r²SCAN-D4": 9.25, "B2GP-PLYP-D3(BJ)": 9.28, "CCSD(T)": 9.31}, "agreement": "They agree on its sign, and span 0.14 eV (2% of ωB97M-V's).", "of_which_eV": {"zero-point": -0.21, "spin–orbit": 0.0}}]}], "notes": ["In ωB97M-V the lowest dissociative ionisation here is e⁻ + SnMe3Et → SnMe3⁺ + C2H5 + 2 e⁻, at 9.10 eV. It's the lowest in the other methods too.", "In ωB97M-V the lowest dissociative attachment here is e⁻ + SnMe3Et → SnMe3⁻ + C2H5, at 1.23 eV. It's the lowest in the other methods too."]}, "structures": [{"species": "SnMe3Et", "spin": "singlet", "in_ωB97X-D3(BJ)": {"parts": [{"part": "Sn", "count": 1, "Hirshfeld_charge_e": 0.51}, {"part": "Me", "count": 3, "distances_Å": {"Sn–C": 2.137}, "Hirshfeld_charge_e": -0.13}, {"part": "Et", "count": 1, "distances_Å": {"Sn–C": 2.141}, "Hirshfeld_charge_e": -0.12}], "angles_degrees": {"C–Sn–C": [109, 110]}, "zero_point_energy_eV": 4.724, "atoms_Å": "Sn 0.000 0.000 0.000; C 0.616 -1.166 -1.682; H 1.699 -1.067 -1.847; H 0.096 -0.838 -2.595; H 0.390 -2.231 -1.520; C 1.056 -0.662 1.736; H 2.142 -0.553 1.595; H 0.762 -0.074 2.619; H 0.841 -1.722 1.941; C -2.101 -0.231 0.304; H -2.437 0.362 1.168; H -2.352 -1.286 0.493; H -2.662 0.103 -0.581; C 1.979 2.266 -0.599; C 0.481 2.054 -0.365; H 2.574 1.942 0.272; H 2.227 3.325 -0.786; H 2.339 1.689 -1.467; H -0.101 2.398 -1.236; H 0.132 2.651 0.494"}}, {"species": "SnMe3Et⁺", "spin": "doublet", "⟨S²⟩_in_ωB97M-V": 0.75, "starts_relaxed": {"by the learned potential": 24, "by DFT": 2}, "in_ωB97X-D3(BJ)": {"parts": [{"part": "Sn", "count": 1, "Hirshfeld_charge_e": 0.66, "Hirshfeld_spin": 0.17}, {"part": "Me", "count": 3, "distances_Å": {"Sn–C": 2.106}, "Hirshfeld_charge_e": 0.0, "Hirshfeld_spin": 0.03}, {"part": "Et", "count": 1, "distances_Å": {"Sn–C": 2.491}, "Hirshfeld_charge_e": 0.34, "Hirshfeld_spin": 0.74}], "angles_degrees": {"C–Sn–C": [97, 98, 118, 119]}, "zero_point_energy_eV": 4.673, "atoms_Å": "Sn 0.000 0.000 0.000; C 1.697 -0.774 0.978; H 2.020 -1.715 0.513; H 1.429 -0.973 2.028; H 2.518 -0.045 0.964; C -1.384 -1.347 -0.840; H -0.878 -2.254 -1.198; H -1.934 -0.872 -1.664; H -2.107 -1.631 -0.060; C -0.675 1.921 0.538; H -1.222 1.842 1.491; H 0.174 2.605 0.677; H -1.357 2.319 -0.225; C 1.701 -0.552 -2.716; C 1.123 0.676 -2.118; H 0.940 -1.296 -2.994; H 2.204 -0.252 -3.661; H 2.478 -1.013 -2.087; H 1.791 1.395 -1.624; H 0.210 1.104 -2.556"}}], "run_times": ["ωB97X-D3(BJ) relaxations of a neutral species, with its vibrations, and its single points in four functionals and with spin–orbit coupling, and its ions at that structure, its Hartree–Fock orbitals and its dipole in small fields, in PySCF, 2 runs (16 to 20 atoms): 385 to 527 s each on 8 vCPUs (AMD EPYC, Intel Xeon).", "CCSD(T) in a quadruple-zeta basis, in PySCF, 3 runs (20 atoms): 1,393 to 3,531 s each on 32 vCPUs (AMD EPYC, Intel Xeon).", "search over the ions' shapes, conformers and spins, with the learned potential OrbMol-v2, 5 runs (4 to 20 atoms): 24 to 79 s each on 4 vCPUs (AMD EPYC, Intel Xeon).", "ωB97X-D3(BJ) relaxations of a cation, with its vibrations, and its single points in four functionals and with spin–orbit coupling, in PySCF, 2 runs (16 to 20 atoms): 562 to 576 s each on 8 vCPUs (AMD EPYC, Intel Xeon).", "ωB97X-D3(BJ) relaxations of an anion, in PySCF (20 atoms): 351 s on 8 vCPUs (AMD EPYC).", "CCSD(T) in a quadruple-zeta basis, in PySCF, 12 runs (13 to 16 atoms): 121 to 1,847 s each on 16 vCPUs (AMD EPYC, Intel Xeon).", "ωB97X-D3(BJ) relaxations of an anion, with its vibrations, and its single points in four functionals and with spin–orbit coupling, in PySCF (16 atoms): 365 s on 8 vCPUs (AMD EPYC).", "ωB97X-D3(BJ) relaxations of a neutral species, with its vibrations, and its single points in four functionals and with spin–orbit coupling, and its ions at that structure, its Hartree–Fock orbitals and its dipole in small fields, in PySCF, 3 runs (4 to 13 atoms): 35 to 539 s each on 4 vCPUs (AMD EPYC).", "CCSD(T) in a quadruple-zeta basis, in PySCF, 6 runs (4 to 7 atoms): 9 to 39 s each on 4 vCPUs (AMD EPYC).", "ωB97X-D3(BJ) relaxations of a cation, with its vibrations, and its single points in four functionals and with spin–orbit coupling, in PySCF, 3 runs (4 to 13 atoms): 17 to 286 s each on 4 vCPUs (AMD EPYC).", "ωB97X-D3(BJ) relaxations of an anion, with its vibrations, and its single points in four functionals and with spin–orbit coupling, in PySCF, 3 runs (4 to 13 atoms): 29 to 330 s each on 4 vCPUs (AMD EPYC, Intel Xeon)."]}